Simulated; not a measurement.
{"formula": "KMg2Cl5", "space_group": "Cmcm", "property": "band gap", "method": {"name": "HSE06, without phonons or spin–orbit coupling, but for the values that name the coupling", "program": "dft"}, "notes": ["Coordinates of k are in the reciprocal axes of the conventional cell."], "structure": {"cell": {"a": 5.16, "b": 11.72, "c": 12.606}, "sites": [["K", "4c", 0, 0.0158, 0.25], ["Mg", "8f", 0, 0.3545, 0.0569], ["Cl", "4c", 0, 0.2885, 0.25], ["Cl", "8f", 0, 0.1646, 0.5376], ["Cl", "8f", 0, 0.4488, 0.6186]], "relaxed_in": "r²SCAN", "starting_structure": "a calculated one from the Alexandria database"}, "values": {"band_gap_eV": 6.06, "gap_type": "indirect, but nearly direct", "valence_top_at": "zone-boundary point k = (0, 1, 0)", "conduction_bottom_at": "Γ", "least_direct_gap_eV": 6.07, "least_direct_gap_at": "Γ", "band_gap_with_spin_orbit_eV": 6.05}, "ground_state": {"method": "r²SCAN", "program": "dft", "energy_above_hull_meV_per_atom": 42, "band_gap_eV": 5.51, "magnetic_order": "none"}, "notes_on_the_results": {"notes": ["The gap with spin–orbit coupling is HSE06's, less the 0.01 eV that the coupling takes from the gap in r²SCAN on this structure."], "on_the_method": {"known_error": "In our tests on 19 halides to which it gave over 6 eV, HSE06 was 2 eV narrower than the measured gap on average."}}, "run_times": {"this_property": ["HSE06 single point with band energies (16 atoms, 24 k-points, bands at 3 k-points): 25 s on 16 vCPUs (Intel Xeon).", "r²SCAN+SOC single point with band energies (16 atoms, 24 k-points, with a search for the band edges over many further k-points): 17 s on 16 vCPUs (Intel Xeon).", "Together these used 11 vCPU-minutes.", "Of these, the runs added for a study of the band edges with spin–orbit coupling (methods run: r²SCAN+SOC) used 4.5 vCPU-minutes.", "A calculation may also rest on runs that weren't added for it."]}}